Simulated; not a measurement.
{"formula": "Hf4ZnGaC2", "space_group": "P-6m2", "property": "relaxed structure and formation energy", "method": {"name": "r²SCAN", "program": "dft", "known_error": "On alloys and other crystals with few anions or none in our tests, it missed measured formation enthalpies by 0.05 eV per atom and volumes by 1.5% on average. Its competing phases and elements may have used any of our builds. Put on one zero, their energies agreed within 0.13 meV per atom in nine of ten, but about one magnetic run in fifty ended in another state."}, "notes": ["A learned potential took the relaxation's first steps, and DFT finished it. No distortion of lower symmetry was looked for, except any that an order of spins or orbitals brings, so the crystal may be unstable against one.", "The values with spin–orbit coupling rest on a further run, with no atom moved. All the others leave it out.", "The hull is built from a list of measured and predicted phases of these elements, in the same method. Most of those were relaxed by a learned potential and then loosely by DFT, which in a few left the potential's cell as it was.", "In our tests the cohesive energies of 22 transition metals missed by 0.4 eV per atom on average, and a compound carries its elements' errors in proportion.", "The states at the Fermi level are averaged over about 0.1 eV.", "A label such as Hf1 counts that element's sites, in the structure's order.", "Our list of phases has no other structure of this formula, so none was compared."], "structure": {"cell": {"a": 3.267, "c": 14.077}, "sites": [["Hf", "2g", 0, 0, 0.3406], ["Hf", "2h", "1/3", "2/3", 0.1624], ["Zn", "1a", 0, 0, 0], ["Ga", "1d", "1/3", "2/3", 0.5], ["C", "2i", "2/3", "1/3", 0.252]], "relaxed_in": "r²SCAN", "before_relaxation": {"source": "a calculated one from the Open Quantum Materials Database", "space_group": "P-6m2", "cell": {"a": 3.272, "c": 14.175}, "sites": [["Hf", "2g", 0, 0, 0.3394], ["Hf", "2h", "1/3", "2/3", 0.1619], ["Zn", "1a", 0, 0, 0], ["Ga", "1d", "1/3", "2/3", 0.5], ["C", "2i", "2/3", "1/3", 0.2509]]}}, "values": {"formation_energy_eV_per_atom": -0.726, "energy_above_hull_meV_per_atom": 70, "cohesive_energy_eV_per_atom": 6.35, "band_gap_eV": 0.0, "states_at_fermi_level_per_eV_per_atom": 0.37, "unenhanced_sommerfeld_coefficient_mJ_per_K2_per_mol_of_atoms": 0.87, "density_g_per_cm3": 11.14, "volume_Å3_per_atom": 16.27, "magnetic_order": "none", "formation_energy_with_spin_orbit_eV_per_atom": -0.727, "band_gap_with_spin_orbit_eV": 0.0, "states_at_fermi_level_with_spin_orbit_per_eV_per_atom": 0.38, "dimensions_of_bonding": 3, "is_polar": false, "nearest_neighbours_Å": {"Hf–C": 2.26, "Hf–Ga": 2.93, "Hf–Zn": 2.96}, "neighbours": {"Hf1": "3 C at 2.26 Å, 3 Ga at 2.93 Å and 9 Hf (3 at 3.14 and 6 at 3.27 Å)", "Hf2": "3 C at 2.27 Å, 3 Zn at 2.96 Å and 9 Hf (3 at 3.14 and 6 at 3.27 Å)", "Zn": "6 Hf at 2.96 Å and 6 Zn at 3.27 Å [anticuboctahedron]", "Ga": "6 Hf at 2.93 Å and 6 Ga at 3.27 Å [anticuboctahedron]", "C": "6 Hf (3 at 2.26 and 3 at 2.27 Å) [CHf₆ octahedron]"}, "lowest_mixture_of_other_formulas": [{"formula": "Hf3GaC2", "space_group": "P6_3/mmc", "share_of_atoms": 0.5, "formation_energy_eV_per_atom": -0.954, "structure_is_from": "Alexandria"}, {"formula": "Hf3Zn3C", "space_group": "Fd-3m", "share_of_atoms": 0.292, "formation_energy_eV_per_atom": -0.543, "structure_is_from": "the Materials Project"}, {"formula": "Hf3GaC", "space_group": "Cmcm", "share_of_atoms": 0.208, "formation_energy_eV_per_atom": -0.771, "structure_is_from": "Alexandria"}], "energy_above_that_mixture_meV_per_atom": 70}, "notes_on_the_results": {"notes": ["Through its 3 C, each Hf shares edges with 3 Hf, and corners with 9 Hf (Hf–C–Hf 92 to 180°). That count leaves out Zn and Ga.", "The formation energy is relative to hcp Hf, hcp Zn, α-Ga and graphite.", "No lower state came from starting with parallel spins."]}, "run_times": {"relaxation_and_ground_state": ["The learned potential PET-MAD, first guess at the structure, which DFT may not use (8 atoms): 20 s on 4 vCPUs (AMD EPYC).", "r²SCAN single point, 5 runs (8 atoms): from 9 s (363 k-points, light settings) to 23 s (900 k-points) on 4 vCPUs (AMD EPYC), summing to 79 s.", "r²SCAN relaxation (8 atoms, 363 k-points, 6 steps): 22 s on 4 vCPUs (AMD EPYC).", "r²SCAN single point with band energies (8 atoms, 432 k-points, bands at 150 k-points): 33 s on 4 vCPUs (AMD EPYC).", "r²SCAN single point with density of states (8 atoms, 162 k-points, 1,296-point k-mesh for the density of states): 17 s on 4 vCPUs (AMD EPYC).", "r²SCAN+SOC single point with density of states (8 atoms, 162 k-points, 1,296-point k-mesh for the density of states): 20 s on 16 vCPUs (AMD EPYC).", "Together these used 17 vCPU-minutes."]}}